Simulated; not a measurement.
{"formula": "TlLuTe2", "space_group": "R-3m", "property": "relaxed structure and formation energy", "method": {"name": "r²SCAN+rVV10", "program": "our DFT code", "known_error": "On compounds with a large volume per atom in our tests, it missed measured formation enthalpies by 0.06 eV per atom and volumes by 1.7% on average. Its competing phases and elements may have used one too. Put on one zero, their energies agreed within 0.13 meV per atom in nine of ten, but about one magnetic run in fifty ended in another state."}, "notes": ["A learned potential took the relaxation's first steps, and DFT finished it. No distortion of lower symmetry was looked for, except any that an order of spins or orbitals brings, so the crystal may be unstable against one.", "The values with spin–orbit coupling rest on a further run, with no atom moved. All the others leave it out. In our tests on six compounds, our DFT code and VASP differed by 0.01 eV per atom on average in the coupling's effect on the formation energy.", "The hull is built from a list of measured and predicted phases of these elements, in the same method. Most of those were relaxed by a learned potential and then loosely by DFT, which in a few left the potential's cell as it was.", "Without spin–orbit coupling, which lowers free atoms of Tl, Pb, Bi and Po, the cohesive energy is too high.", "The formation energy is relative to hcp Tl, hcp Lu (ferromagnetic in r²SCAN+rVV10, unlike the real metal; the moments lower that metal by about 25 meV per Lu atom) and trigonal Te.", "Our list of phases has no other structure of this formula, so none was compared.", "Without spin–orbit coupling, a narrow gap in r²SCAN+rVV10 of a compound of Sb, Te, Hg or Tl can be too wide as well as too narrow.", "With spin–orbit coupling a gap in r²SCAN+rVV10 is usually too narrow, so it needn't be nearer the real one than the gap without."], "structure": {"cell": {"a": 4.336, "c": 24.289}, "sites": [["Tl", "3a", 0, 0, 0], ["Lu", "3b", 0, 0, 0.5], ["Te", "6c", 0, 0, 0.2369]], "relaxed_in": "r²SCAN+rVV10", "before_relaxation": {"source": "a calculated one from the Materials Project", "space_group": "R-3m", "cell": {"a": 4.375, "c": 24.398}, "sites": [["Tl", "3a", 0, 0, 0], ["Lu", "3b", 0, 0, 0.5], ["Te", "6c", 0, 0, 0.236]]}}, "values": {"formation_energy_eV_per_atom": -1.154, "energy_above_hull_meV_per_atom": 0, "cohesive_energy_eV_per_atom": 4.14, "band_gap_eV": 0.73, "gap_is_direct": false, "least_direct_gap_eV": 1.78, "density_g_per_cm3": 7.99, "volume_Å3_per_atom": 32.96, "magnetic_order": "none", "formation_energy_with_spin_orbit_eV_per_atom": -1.113, "band_gap_with_spin_orbit_eV": 0.59, "least_direct_gap_with_spin_orbit_eV": 1.52, "dimensions_of_bonding": 3, "is_polar": false, "nearest_neighbours_Å": {"Lu–Te": 3.03, "Tl–Te": 3.43}, "neighbours": {"Tl": "6 Te at 3.43 Å [TlTe₆ octahedron, angles 78 to 102°]", "Lu": "6 Te at 3.03 Å [LuTe₆ octahedron]", "Te": "3 Lu at 3.03 Å and 3 Tl at 3.43 Å"}, "lowest_mixture_of_other_formulas": [{"formula": "Lu2Te3", "space_group": "Fddd", "share_of_atoms": 0.556, "formation_energy_eV_per_atom": -1.55, "structure_is_from": "the Materials Project"}, {"formula": "Tl9LuTe6", "space_group": "I4/m", "share_of_atoms": 0.444, "formation_energy_eV_per_atom": -0.549, "structure_is_by_analogy": true}], "energy_above_that_mixture_meV_per_atom": -50}, "measured": ["Measured: density 7.73 g/cm³ (α-NaFeO2 type, X-ray density)."], "notes_on_the_results": {"notes": ["Through its 6 Te, Tl shares edges with 6 Tl and 6 Lu, and corners with 6 Lu. Through its 6 Te, Lu shares edges with 6 Tl and 6 Lu, and corners with 6 Tl.", "The relaxed crystal is itself among the listed phases, one from the Materials Project, and the Materials Project or the COD lists a sample in its space group.", "No moments survive from a start with parallel spins.", "The band gap is indirect, from the zone-boundary point k = (0, 0, 1.5) to a point near k = (0, 0.44, 1.39). The least direct gap lies at the zone-boundary point k = (0, 0, 1.5). Here k is in the reciprocal axes of the conventional cell."]}, "run_times": {"relaxation_and_ground_state": ["Our DFT code, r²SCAN+rVV10 single point, 2 runs (4 atoms): 6 s (100 k-points) and 7 s (81 k-points, spin-polarised) on 4 vCPUs (AMD EPYC).", "Our DFT code, r²SCAN+rVV10 relaxation, 2 runs (4 atoms): 10 s (81 k-points, 5 steps) and 12 s (338 k-points, 3 steps) on 4 vCPUs (AMD EPYC).", "Our DFT code, r²SCAN+rVV10 single point with band energies, 2 runs (4 atoms, 196 k-points): 8 s (bands at 14 k-points) and 11 s (bands at 99 k-points) on 4 vCPUs (AMD EPYC).", "Our DFT code, r²SCAN+rVV10+SOC single point with band energies (4 atoms, 100 k-points, bands at 10 k-points): 10 s on 4 vCPUs (AMD EPYC).", "Our DFT code, r²SCAN+rVV10+SOC single point with band energies (4 atoms, 100 k-points, with a search for the band edges over many further k-points): 6 s on 16 vCPUs (AMD EPYC).", "Together these used 5.9 vCPU-minutes."]}}